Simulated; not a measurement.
{"formula": "Au4In", "space_group": "C2/m", "property": "orbital make-up of the electronic states", "method": {"name": "r²SCAN, with Löwdin's projections of the states", "program": "our DFT code", "known_error": "In our tests on 61 crystals, our DFT code and VASP agreed within 0.05 eV on a centre and 1 point on a share nine times in ten, but another choice of orbitals often changes a share by 10 to 60% of itself, and typically moves a centre by 0.1 eV, or by 0.3 for an early metal's d and 0.7 for a metal's p."}, "notes": ["Our DFT code projects the states on free atoms' orbitals, made orthogonal by Löwdin's method, and our own script averages over energy, so counts and shares are approximate.", "A shell's centre is the mean energy of the middle 80% of its filled states, over all its element's atoms, and its marks are the means around their 10% and 90% points. Its count includes its share of the bonds, so a formally empty shell has one too.", "Energies are from the Fermi level, and states are counted down to −12 eV, or −17 for In 5s and In 5p. A shell may have gaps between its marks, so its centre is a mean and needn't be a level. Weight in a distant band can pull a mark far out, and the centre too.", "Densities of states are of both spins, and are converged to about 5%, except beside narrow peaks and in dips. Those at the Fermi level are averaged over about 0.1 eV, so beside a steep edge they take in its tail.", "These states are calculated without spin–orbit coupling, which would split Au 5d and In 5p.", "The remaining notes are on the crystal's structure and ground state.", "The crystal's structure is within 0.1 Å of space group I4/m."], "caution": "Some of these results are doubtful; see the notes after them.", "values": {"filled_shells": {"Au 5d": {"electrons_per_atom": 9.7, "centre_eV": -4.58, "lower_mark_eV": -6.4, "upper_mark_eV": -2.8}, "In 5s": {"electrons_per_atom": 1.3, "centre_eV": -6.23, "lower_mark_eV": -9.2, "upper_mark_eV": -0.8}, "In 5p": {"electrons_per_atom": 2.4, "centre_eV": -4.29, "lower_mark_eV": -7.6, "upper_mark_eV": -0.7}}, "states_at_the_fermi_level_per_eV_per_atom": 0.28, "mean_states_per_eV_per_atom_in_ranges_from_the_fermi_level": {"−1.5 to 0 eV": 0.31, "−0.3 to 0 eV": 0.31, "0 to 0.3 eV": 0.27, "0 to 1.5 eV": 0.27}, "shares_at_the_fermi_level_percent": {"In 5p": 24, "Au 5d": 22, "In 5s": 12, "the rest": 41}, "states_at_the_fermi_level_per_eV_per_atom_of_its_element": {"Au 5d": 0.08, "In 5s": 0.18, "In 5p": 0.34}}, "structure": {"cell": {"a": 9.349, "b": 4.163, "c": 6.594, "beta": 134.84}, "sites": [["Au", "4i", 0.1979, 0, 0.802], ["Au", "4i", 0.396, 0, 0.594], ["In", "2a", 0, 0, 0]], "relaxed_in": "r²SCAN", "starting_structure": "a calculated one from the Alexandria database"}, "ground_state": {"method": "r²SCAN", "program": "our DFT code", "energy_above_hull_meV_per_atom": 2, "magnetic_order": "none"}, "notes_on_the_results": {"notes": ["Within 1.5 eV of the Fermi level the density of states, per eV and atom and averaged over about 0.1 eV, is highest (0.35) at the upper end of that range. Within 1.5 eV of the Fermi level it is lowest (0.22) at +0.70 eV.", "The rest of the states lies in shells that aren't named, such as most elements' outer s, or in no orbital, as between the atoms. At the Fermi level it is so large that the named shells are a poor description. Most metals' empty p shells aren't projected on, so their neighbours' counts and shares take in part of that weight.", "The remaining notes are on the crystal's structure and ground state.", "The crystal's relaxation began in space group P-1 with 5 atoms in the primitive cell, and ended within 0.03 Å of the higher symmetry of space group C2/m."]}, "run_times": {"this_property": ["Our DFT code, r²SCAN single point with density of states (5 atoms, 640 k-points, 3,724-point k-mesh for the density of states): 39 s on 16 vCPUs (AMD EPYC)."]}}